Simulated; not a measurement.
{"formula": "Sc4FeGa", "space_group": "P-1", "property": "Bader charges", "method": {"name": "r²SCAN, with Bader's analysis of the density", "program": "our DFT code", "known_error": "In our tests on over 100 crystals, our DFT code's and VASP's mean charges of an element differed by 0.01 e in the median, and by about 0.3 e at most, in perchlorates, where our DFT code's match a calculation with all the electrons."}, "notes": ["Sites are numbered by element in the order of the structure's list, and are given only where an element's atoms differ by 0.05 e or more.", "A Bader charge is not an oxidation state: in a salt it's usually smaller, and in an alloy it also counts how the atoms share the space.", "Our own script averages the atoms' charges, and gives any maximum of the density on a bond between two like atoms of a non-metal or metalloid to those atoms.", "Electrons between the atoms, as in an electride, count as an atom's unless the density has a maximum there.", "The remaining notes are on the crystal's structure and ground state.", "r²SCAN puts the magnetic metals Cr, Fe and Co too low in energy beside many of their compounds, so one that has been made can seem unstable, most of all where that element is among its competing phases.", "r²SCAN can give a metal moments that are too large, or that the real one lacks, and can choose the wrong order."], "caution": "The crystal's structure or ground state is in some doubt; see the notes after the results.", "values": {"mean_charges_e": {"Sc": 1.18, "Fe": -2.3, "Ga": -2.41}, "charges_of_unlike_sites_e": {"Sc1": 1.2, "Sc2": 1.23, "Sc3": 1.23, "Sc4": 1.05}, "mean_basin_volumes_Å3": {"Sc": 15.1, "Fe": 27.0, "Ga": 36.9}}, "structure": {"cell": {"a": 5.54, "b": 6.993, "c": 7.609, "alpha": 112.09, "beta": 103.9, "gamma": 102.84}, "sites": [["Sc", "2i", 0.0438, 0.3665, 0.2345], ["Sc", "2i", 0.1972, 0.8553, 0.2644], ["Sc", "2i", 0.3351, 0.3519, 0.6467], ["Sc", "2i", 0.368, 0.1539, 0.973], ["Fe", "2i", 0.2513, 0.5015, 0.9997], ["Ga", "2i", 0.3475, 0.7708, 0.6115]], "relaxed_in": "r²SCAN", "starting_structure": "a calculated one from the Alexandria database"}, "ground_state": {"method": "r²SCAN", "program": "our DFT code", "energy_above_hull_meV_per_atom": 88, "magnetic_order": "antiferromagnetic"}, "notes_on_the_results": {"notes": ["The remaining notes are on the crystal's structure and ground state.", "The crystal's relaxation began in space group C2/c with 12 atoms in the primitive cell, and didn't keep that symmetry.", "Against the structure on which the magnetic orders were first compared, the lowest one's relaxation strains the crystal by up to 6.3% and shifts atoms by up to 0.25 Å."]}, "run_times": {"this_property": ["Our DFT code, r²SCAN single point with Bader charges (24 atoms, 180 k-points, spin-polarised): 4.7 min on 16 vCPUs (AMD EPYC)."]}}